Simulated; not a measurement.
{"formula": "LaF3", "space_group": "P6_3/mmc", "property": "band gap under pressure", "method": {"name": "r²SCAN, from cells of slightly less and more volume with the shape and atoms relaxed, at 0 K", "program": "dft", "known_error": "In our tests of r²SCAN on nine mostly stiff crystals without moments, the gap's dE/d ln V was on average 1.0 eV from the measured one and its dE/dP 7 meV per GPa, though a soft crystal's error per GPa can be many times that."}, "notes": ["The remaining notes are on the crystal's structure and ground state.", "A real form can lie above another if it is made at high pressure or temperature. DFT can also misrank two forms, as r²SCAN puts rutile above anatase, and hcp Co above bcc.", "The gap of a halide in r²SCAN is typically 25 to 35% too narrow, by our tests."], "caution": "The crystal's structure or ground state is in some doubt; see the notes after the results.", "structure": {"cell": {"a": 4.159, "c": 7.341}, "sites": [["La", "2c", "1/3", "2/3", 0.25], ["F", "2b", 0, 0, 0.25], ["F", "4f", "1/3", "2/3", 0.58]], "relaxed_in": "r²SCAN", "starting_structure": "a calculated one from the Materials Project"}, "values": {"gap_slope_with_pressure_meV_per_GPa": 42.5, "gap_slope_with_log_volume_eV": -5.18, "least_direct_gap_slope_with_log_volume_eV": -5.17, "hydrostatic_bulk_modulus_GPa": 122}, "measured": ["Measured on LaF3 (tysonite, P-3c1): bulk modulus 104.9 GPa.", "Measured on LaF3 (phase not stated): bulk modulus 160.5 GPa (high-pressure phase).", "Measured on LaF3 (P-3c1): bulk modulus 100 GPa."], "ground_state": {"method": "r²SCAN", "program": "dft", "energy_above_hull_meV_per_atom": 19, "band_gap_eV": 6.76, "magnetic_order": "none"}, "notes_on_the_results": {"notes": ["With 2% less and more volume (steps of 0.02 in ln V), and the shape and atoms relaxed, the pressure changes by +2.55 and −2.32 GPa, which is a bulk modulus of 122 GPa. Each 1% of volume changes a by 0.34% and c by 0.32%.", "The r²SCAN gap changes by +103 meV when squeezed and by −104 meV when stretched, so dE/d ln V is −5.18 eV and dE/dP is 42.5 meV per GPa.", "The least direct gap changes by +103 meV when squeezed and by −104 meV when stretched, so its dE/d ln V is −5.17 eV and its dE/dP is 42.4 meV per GPa.", "The remaining notes are on the crystal's structure and ground state.", "The crystal lies 19 meV per atom above another structure of this formula, a measured one (COD 9017319) in space group P-3c1."]}, "run_times": {"this_property": ["r²SCAN relaxation in a fixed cell, 5 runs (8 atoms, 405 k-points): from 8 s (1 step) to 12 s (2 steps) on 4 vCPUs (AMD EPYC), summing to 49 s.", "r²SCAN single point with band energies, 3 runs (8 atoms, bands at 40 k-points): from 6 s (108 k-points) to 7 s (144 k-points) on 4 vCPUs (AMD EPYC), summing to 19 s.", "Together these used 4.5 vCPU-minutes."]}}